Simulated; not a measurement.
{"formula": "Sc2S3", "space_group": "Fddd", "property": "phonon spectrum", "method": {"name": "harmonic phonons by finite displacements in r²SCAN", "program": "The DFT code for the forces and phonopy 4.13 for the interpolation, with our own scripts for the force constants and sums", "known_error": "In our tests of r²SCAN on insulators without moments, the highest optical frequency at Γ, without any longitudinal shift, was typically 1.3% from the measured one (91 crystals) and the entropy at 298 K 1.2% (62), with nine in ten within about 6 and 4%, but one soft polar mode was 30% too low."}, "notes": ["The force constants are from frozen waves at 5 distinct wavevectors, on a superlattice that is at least 12 Å across.", "The LO–TO splitting is from Born charges and ε∞ found by perturbation theory with r²SCAN.", "The optical frequencies at Γ are without the shift of the longitudinal modes.", "The sums over the modes are given whether or not the crystal survives to each temperature, and leave out anharmonicity and thermal expansion.", "An instability between the calculated wavevectors could be missed, as could a weak one to a uniform strain.", "The Debye temperature is that of a Debye spectrum with the same mean frequency, and can lie far from the usual one, which rests on the sound waves.", "The dispersion's lines are in the reciprocal axes of the conventional cell, and run from Γ up to the wave that doubles the primitive cell. A point with * is interpolated, which is least sure for the lowest branches, and can make a real mode imaginary. At ζ = 0 the longitudinal modes have their shift for that direction.", "Wavevectors q are in the reciprocal axes of the conventional cell. After ≡ comes the shortest equivalent one.", "The remaining notes are on the crystal's structure and ground state.", "The gap in r²SCAN is typically 20 to 30% too narrow, by our tests."], "values": {"has_imaginary_modes": false, "highest_frequency_cm-1": 400, "optical_frequencies_at_gamma_cm-1": [80, 105, 123, 125, 126, 141, 148, 150, 152, 157, 158, 158, 166, 182, 187, 194, 198, 199, 202, 204, 204, 225, 228, 230, 232, 235, 235, 236, 241, 243, 244, 247, 250, 250, 260, 262, 266, 266, 269, 272, 283, 283, 287, 288, 294, 295, 302, 312, 320, 323, 324, 328, 331, 342, 347, 370, 376], "highest_longitudinal_frequency_at_gamma_cm-1": 400, "frequencies_at_zone_boundary_cm-1": {"q = (0, 0, 1)": [51, 51, 61, 61, 96, 96, 126, 126, 141, 141, 155, 155, 158, 158, 171, 171, 173, 173, 194, 194, 203, 203, 209, 209, 226, 226, 232, 232, 236, 236, 237, 237, 241, 241, 262, 262, 263, 263, 270, 270, 275, 275, 277, 277, 281, 281, 298, 298, 301, 301, 307, 307, 328, 328, 342, 342, 354, 354, 393, 393], "q = (1/2, 1/2, 1/2)": [74, 88, 96, 99, 119, 128, 131, 133, 137, 139, 140, 148, 150, 155, 158, 169, 174, 178, 185, 189, 198, 199, 209, 217, 228, 232, 234, 235, 240, 243, 245, 245, 247, 251, 252, 254, 255, 259, 262, 267, 269, 274, 277, 280, 284, 289, 289, 296, 297, 300, 310, 313, 317, 324, 331, 336, 352, 359, 375, 388], "q = (0, 1, 0)": [76, 76, 100, 100, 115, 115, 129, 129, 138, 138, 140, 140, 155, 155, 162, 162, 169, 169, 181, 181, 187, 187, 222, 222, 223, 223, 232, 232, 232, 232, 245, 245, 249, 249, 253, 253, 257, 257, 260, 260, 272, 272, 282, 282, 286, 286, 286, 286, 301, 301, 313, 313, 319, 319, 335, 335, 367, 367, 367, 367], "q = (1, 0, 0) ≡ (0, 1, 1)": [77, 77, 107, 107, 122, 122, 131, 131, 131, 131, 146, 146, 146, 146, 158, 158, 176, 176, 179, 179, 187, 187, 222, 222, 222, 222, 233, 233, 237, 237, 244, 244, 250, 250, 254, 254, 254, 254, 266, 266, 269, 269, 274, 274, 286, 286, 288, 288, 292, 292, 318, 318, 324, 324, 342, 342, 364, 364, 368, 368]}, "dispersion_cm-1": {"(ζ, 0, 0)": {"ζ = 0": [0, 0, 0, 80, 105, 123, 125, 126, 141, 148, 150, 152, 157, 158, 158, 166, 182, 187, 194, 198, 199, 204, 204, 212, 225, 230, 232, 235, 235, 235, 241, 243, 243, 244, 247, 250, 260, 262, 266, 266, 269, 272, 277, 283, 287, 287, 294, 295, 302, 310, 312, 320, 324, 328, 331, 343, 347, 370, 376, 395], "ζ = 1/2*": [70, 84, 93, 97, 101, 115, 127, 132, 136, 140, 147, 147, 150, 157, 160, 170, 173, 178, 184, 193, 193, 195, 218, 222, 226, 227, 235, 240, 240, 242, 243, 248, 248, 254, 256, 258, 259, 260, 260, 263, 274, 278, 279, 279, 280, 286, 293, 295, 297, 300, 307, 315, 320, 335, 336, 338, 341, 361, 363, 382], "ζ = 1": [77, 77, 107, 107, 122, 122, 131, 131, 131, 131, 146, 146, 146, 146, 158, 158, 176, 176, 179, 179, 187, 187, 222, 222, 222, 222, 233, 233, 237, 237, 244, 244, 250, 250, 254, 254, 254, 254, 266, 266, 269, 269, 274, 274, 286, 286, 288, 288, 292, 292, 318, 318, 324, 324, 342, 342, 364, 364, 368, 368]}, "(0, ζ, 0)": {"ζ = 0": [0, 0, 0, 80, 105, 123, 125, 126, 141, 148, 152, 155, 157, 158, 158, 166, 182, 194, 198, 198, 199, 202, 204, 204, 225, 228, 230, 232, 235, 235, 237, 243, 244, 247, 250, 251, 260, 262, 266, 266, 269, 270, 281, 283, 283, 287, 294, 295, 302, 312, 320, 323, 324, 328, 329, 331, 347, 370, 376, 397], "ζ = 1/2*": [48, 52, 95, 102, 113, 116, 119, 125, 132, 138, 140, 160, 162, 164, 166, 167, 172, 181, 183, 185, 186, 201, 211, 217, 223, 226, 230, 233, 234, 235, 241, 245, 249, 253, 254, 257, 257, 259, 260, 262, 265, 272, 279, 279, 282, 286, 286, 291, 297, 298, 299, 323, 326, 329, 331, 342, 343, 379, 379, 382], "ζ = 1": [76, 76, 100, 100, 115, 115, 129, 129, 138, 138, 140, 140, 155, 155, 162, 162, 169, 169, 181, 181, 187, 187, 222, 222, 223, 223, 232, 232, 232, 232, 245, 245, 249, 249, 253, 253, 257, 257, 260, 260, 272, 272, 282, 282, 286, 286, 286, 286, 301, 301, 313, 313, 319, 319, 335, 335, 367, 367, 367, 367]}, "(0, 0, ζ)": {"ζ = 0": [0, 0, 0, 80, 105, 123, 125, 126, 141, 148, 150, 152, 157, 158, 158, 166, 182, 187, 194, 198, 199, 202, 204, 213, 225, 228, 230, 232, 235, 235, 235, 241, 244, 247, 250, 251, 260, 262, 265, 266, 269, 272, 283, 283, 287, 287, 294, 295, 300, 302, 320, 323, 324, 326, 328, 343, 347, 370, 376, 400], "ζ = 1/2*": [27, 30, 50, 72, 88, 122, 129, 133, 137, 140, 150, 153, 158, 158, 158, 168, 178, 190, 191, 194, 202, 203, 204, 212, 225, 228, 231, 232, 235, 236, 236, 241, 241, 244, 256, 258, 261, 264, 265, 266, 272, 274, 280, 282, 283, 288, 290, 299, 301, 302, 311, 316, 326, 328, 329, 349, 351, 358, 385, 398], "ζ = 1": [51, 51, 61, 61, 96, 96, 126, 126, 141, 141, 155, 155, 158, 158, 171, 171, 173, 173, 194, 194, 203, 203, 209, 209, 226, 226, 232, 232, 236, 236, 237, 237, 241, 241, 262, 262, 263, 263, 270, 270, 275, 275, 277, 277, 281, 281, 298, 298, 301, 301, 307, 307, 328, 328, 342, 342, 354, 354, 393, 393]}}, "density_of_states": {"bin_width_cm-1": 20, "percent_of_modes": [0, 0, 1, 2, 3, 3, 7, 7, 7, 6, 3, 10, 13, 10, 10, 5, 5, 3, 4, 1]}, "mean_frequency_cm-1": 229, "mean_frequency_by_element_cm-1": {"Sc": 210, "S": 242}, "debye_temperature_of_the_mean_frequency_K": 440, "widest_gap_cm-1": 0, "zero_point_energy_meV_per_atom": 42.7, "vibrational_free_energy_meV_per_atom": {"50 K": 43, "100 K": 41, "200 K": 28, "298 K": 6, "600 K": -102, "1000 K": -304}, "vibrational_entropy_J_per_K_mol_atoms": {"50 K": 1.3, "100 K": 6.1, "200 K": 17.2, "298 K": 25.6, "600 K": 42.0, "1000 K": 54.6}, "isochoric_heat_capacity_J_per_K_mol_atoms": {"50 K": 3.4, "100 K": 11.4, "200 K": 19.7, "298 K": 22.3, "600 K": 24.3, "1000 K": 24.7}, "isochoric_specific_heat_at_298_K_J_per_g_K": 0.6, "mean_on_site_force_constant_N_per_m": {"Sc": 137, "S": 120}, "rms_displacement_along_one_axis_at_298_K_Å": {"Sc": 0.086, "S": 0.085}, "rms_displacement_along_one_axis_at_0_K_Å": {"Sc": 0.047, "S": 0.05}, "rms_displacement_by_axis_at_298_K_Å": {"Sc": {"a": 0.089, "b": 0.087, "c": 0.083}, "S": {"a": 0.086, "b": 0.084, "c": 0.084}}}, "measured": ["Measured: standard entropy 29.5 cal/(mol K) (298 K)."], "structure": {"origin_choice": 2, "cell": {"a": 7.414, "b": 10.418, "c": 22.121}, "sites": [["Sc", "16g", 0.125, 0.125, 0.0414], ["Sc", "16g", 0.125, 0.125, 0.3775], ["S", "16e", 0.3654, 0.125, 0.125], ["S", "32h", 0.1166, 0.3702, 0.2056]], "relaxed_in": "r²SCAN", "starting_structure": "a calculated one from the Materials Project"}, "ground_state": {"method": "r²SCAN", "program": "dft", "energy_above_hull_meV_per_atom": 0, "magnetic_order": "none"}, "notes_on_the_results": {"notes": ["The zone's boundary is listed only where a wave doubles the cell. The softest mode there has 52% of its kinetic energy on Sc and 48% on S, and moves the atoms mostly along b.", "The spectrum has no gap wider than 6 cm⁻¹."]}, "run_times": {"this_property": ["r²SCAN single point (20 atoms, 72 k-points): 24 s on 4 vCPUs (AMD EPYC).", "r²SCAN single point, 74 runs: from 14 s (20 atoms, 72 k-points) to 58 s (40 atoms, 36 k-points) on 16 vCPUs (AMD EPYC), summing to 48 min.", "r²SCAN DFPT permittivity and Born charges with their ground state (20 atoms, 48 k-points, further k-points of its own for the field's response): 58 s on 16 vCPUs (AMD EPYC).", "phonopy, phonon spectrum and thermal properties from given force constants (20 atoms): 9 s on 4 vCPUs (Intel Xeon).", "phonopy, phonon density of states from given force constants (20 atoms): 3 s on 4 vCPUs (Intel Xeon).", "phonopy, phonon dispersion from given force constants (20 atoms): 2 s on 4 vCPUs (Intel Xeon).", "Together these used 13 vCPU-hours."]}}